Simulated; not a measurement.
{"material": "amorphous W₆₃Zr₂₉N₈", "family": "amorphous metals", "design": {"base": "W", "second": "Zr", "second_percent": 29, "third": "N", "third_percent": 8, "fourth": null, "fourth_percent": 0}, "nominal_atomic_percent": {"N": 8.0, "W": 63.0, "Zr": 29.0}, "method": "The learned potential PET-MAD-S 1.6 cooled 6 melts of about 100 atoms (starting temperature 4400 to 4500 K) at 98 to 99 K/ps, with its pressure corrected to DFT's, to 45% of their starting temperature, and then to 300 K in a few ps. r²SCAN then relaxed each glass's atoms and volume at 0 K. Where there is nitrogen, springs keep its atoms from pairing while a cell is hot, so a real melt might lose that nitrogen as gas. So fast a quench leaves more disorder than a real glass has, and the composition may really crystallise or unmix. VASP then calculated the cells in r²SCAN at one k-point, without spin. A cell counts as relaxed if no force is over 0.15 eV/Å. For the moduli, our DFT code relaxed the atoms of each cell further, to a tolerance of 0.01 eV/Å, in r²SCAN at one k-point, at VASP's volume and with spin treated as in VASP. In the cells that gave moduli, no atom moved by more than 0.03 Å. Our DFT code then relaxed the atoms again under each of six strains, at ±1%. A cell gives no moduli if an atom then moves by over 0.15 Å. The cells that stay elastic may be stiffer than the others. A standard error from two or three cells can be far too small. One k-point is coarse for a metal, so a finer mesh could move the moduli either way. The moduli are Voigt's averages, an upper bound. Neighbours are counted within the mean of their solid-angle shells (but within 0.4 Å of the sum of their covalent radii for a pair with N), and their means are over the atoms. The mean bond length averages each kind of bond's median. In the list of neighbours alone, the pairs of Zr with any metal are instead counted up to the first minimum in each pair's radial distribution function, pooled over our metallic glasses: 4.02 Å for W–Zr and 4.18 Å for Zr–Zr. Those minima are broad, and cutoffs that were 0.1 Å shorter would lower the count around Zr by 1%. The longest of those pairs needn't touch. Of the pairs that lie beyond the solid-angle shells, 16% are of two metal atoms that are bonded to the same N atom, and so are second neighbours, as in a nitride. The solid-angle shells leave out a large atom's furthest neighbours, so the mean coordination number is under this list's average of 12.9, and the mean bond length is shorter than it would be over this list's pairs. Counts up to those minima weren't in the check against measurements. The formation energy is from the elements' crystals and molecules, whose runs had their own cutoff and k-meshes, with no correction.", "check_against_measurements": {"summary": "Against measurements on amorphous metals, this method's mean error, and its root-mean-square error in a change, were: density 3% high and 9% (31 cases); Young's modulus 9% low and 17% (58 cases, and 2 with no value). Over amorphous materials of all sorts, they were 1% high and 2% for 50 bond lengths, and 1% high and 13% for 53 coordination numbers. No formation energy or thermal conductivity was compared. Magnetisations were compared almost only for alloys rich in Fe, Co and Ni. The spins start parallel, so a dilute alloy can keep a moment here and really be no ferromagnet, as Co₄₅Y₅₅ did, with 0.12 T. Moduli for which DFT relaxed the atoms under strain, as here, weren't compared with measurements. In those that were, a learned potential proposed how the atoms shift, which relaxes them less fully, and so gives stiffer values. So this record's method is probably further below measured moduli, on average, than that comparison shows.", "properties": {"density": {"bar": "missed, with an error in a change of 9%, against a bar of 5.5% and 80% for predicting no change", "least_change_taken_as_resolved": "10%"}, "Young's modulus": {"bar": "unchecked", "least_change_taken_as_resolved": "22%"}}}, "density_g_per_cm3": {"mean": 13.606, "standard_error": 0.025, "cells": 6}, "youngs_modulus_gpa": {"mean": 138.021, "standard_error": 2.627, "cells": 3}, "mean_coordination": {"mean": 12.073, "standard_error": 0.059, "cells": 6}, "mean_bond_length_angstrom": {"mean": 2.936, "standard_error": 0.003, "cells": 6}, "formation_energy_ev_per_atom": {"mean": 0.104, "standard_error": 0.007, "cells": 6}, "reuss_lower_bound_on_youngs_modulus_gpa": 126.96, "neighbours": {"N": {"W": {"number": 1.917, "median_distance_angstrom": 2.102}, "Zr": {"number": 3.833, "median_distance_angstrom": 2.28}}, "W": {"N": {"number": 0.243, "median_distance_angstrom": 2.102}, "W": {"number": 8.048, "median_distance_angstrom": 2.849}, "Zr": {"number": 4.27, "median_distance_angstrom": 3.124}}, "Zr": {"N": {"number": 1.057, "median_distance_angstrom": 2.28}, "W": {"number": 9.276, "median_distance_angstrom": 3.124}, "Zr": {"number": 5.126, "median_distance_angstrom": 3.302}}}, "notes_on_the_results": {"remarks": ["Cell 1 gave no elastic constants. An atom moved by over 0.15 Å under a strain of 1%, which doesn't count as elastic.", "Cell 3 gave no elastic constants. An atom moved by over 0.15 Å under a strain of 1%, which doesn't count as elastic.", "Cell 4 gave no elastic constants. An atom moved by over 0.15 Å under a strain of 1%, which doesn't count as elastic."]}, "run_times": ["tight r²SCAN relaxation in our DFT code, 6 runs (100 atoms): 53 to 212 s each on 16 vCPUs (AMD EPYC, Intel Xeon).", "r²SCAN relaxations in our DFT code at a strain of each sign, 24 runs (100 atoms): 76 to 304 s each on 16 vCPUs (AMD EPYC, Intel Xeon)."]}